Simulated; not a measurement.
{"fragment": "Co(CO)2(NO)", "formula": "CoC2NO3", "face": "CoSi₂(110)", "about": "Part of a network of reactions for the thermal atomic layer deposition of CoSi2 on itself. The slab was cut from the crystal at rev-vdW-DF2's lattice (a = 5.349 Å), and is 7.6 Å thick, with its lowest 60% of atoms held and Co and Si outermost. In rev-vdW-DF2 its surface energy is 16% above that of the lowest face that was tried, (111), at chemical potentials midway between those of the film's equilibria with its two neighbouring solids. In rev-vdW-DF2's tests of this slab with Cl, CO and an adatom, a finer k-mesh than the energies' moved an energy of adsorption by up to 0.03 eV (1.8%), a wider cell (where the site was the same) by 0.02 eV (1.3%), and more held layers by 0.03 eV (1.8%), where the percentages are of those energies' mean size.", "method": "Plane-wave PAW DFT. rev-vdW-DF2 made the structures and vibrations, from starts that learned potentials proposed, and r²SCAN+rVV10, optB88-vdW and RPBE are single points on those structures. optB88-vdW is close kin to rev-vdW-DF2, so their agreement shows little, and RPBE has no dispersion, so it binds large fragments too weakly. A star marks what is adsorbed. Each fragment is alone in its cell on a clean face, where a film that grows is crowded and rough. Energies are electronic, with no zero-point energy unless they say so. The slab is Co30Si60, with its lowest 54 atoms held, in a cell of 1.21 nm² by 25 Å, with a dipole correction. Its k-mesh is 2×2 shifted for structures and 3×3 shifted for energies, which are extrapolated from a Gaussian smearing of 0.2 eV. Each energy had a search for lower electronic states. rev-vdW-DF2's also tested for a magnet, and the other methods have spin only where it found one. Free molecules and solids were relaxed in rev-vdW-DF2 too, in cells and meshes of their own, and each method has one cutoff for them and the slab. Atoms count as bonded within 1.22 times the sum of their covalent radii plus 0.1 Å, and hollows of different stacking aren't told apart. Wavenumbers are with the slab held still, so by the reduced mass the stretch of a bond to one of its atoms is too low, by up to about half where that atom is much the lighter.", "search": "The learned potential PET-MAD relaxed 112 starts, which were made by docking it at random sites. It then tried 96 changes to the lowest. Another learned potential relaxed 144 more starts. DFT relaxed 6 of the proposed structures. Its state came from none of those searches' starts, but from a second search or a saddle's descent.", "known_errors": ["Against 9 binding energies of H, O and small molecules on Ru, Rh and Ir, derived from measurements, the mean absolute error was 0.33 eV (29% of the mean size) in rev-vdW-DF2, 0.49 (43%) in r²SCAN+rVV10, 0.33 (29%) in optB88-vdW and 0.29 (25%) in RPBE. In rev-vdW-DF2, all of them were too strong. RPBE's error is mostly that of NH₃ and two alkanes, which it binds too weakly or not at all. In rev-vdW-DF2, 7 differences between them of over 0.2 eV (0.61 on average) were 25% off, and 100% had the right sign. So rev-vdW-DF2 missed our pass mark (0.2 eV and 25%, with differences under 50% off and 85% right in sign). Trends between faces are barely tested. No measured case had a halogen, a precursor or a large ligand, or was on Mo or a compound.", "In all 26 whole reactions that were checked against tabulated enthalpies (of metal halides, carbonyls and RuO₄), all four methods put the way from the gaseous precursor to the film too far uphill, by a mean 1.6 to 1.9 eV a molecule (47% to 57% of the mean size). Their spread doesn't show this error, and how it's shared among the steps is unknown.", "A random 75 early fragments were searched again, about three times as hard and from another seed. In rev-vdW-DF2 that found a state over 0.1 eV lower (3% of a mean formation energy) in 6 of them, by at most 0.8 eV. The larger ones among them had had about 50 to 65 starts on PET-MAD, where later ones have 112."], "first_starts_that_became_something_else_on_PET-MAD": {"Co(CO)(NO)* + CO*": 20, "CoN(CO)2* + O*": 11, "CoN(CO)* + CO* + O*": 2, "CoON(CO)2*": 1, "others": 2}, "formation_energy_eV": {"reaction": "Co(solid) + 2 CH4(g) + 3 H2O(g) + NH3(g) → Co(CO)2(NO)* + 8.5 H2(g)", "rev-vdW-DF2": 4.53, "r²SCAN+rVV10": 5.34, "optB88-vdW": 4.2, "RPBE": 5.82, "range": "1.62 eV, 33% of their mean size (1.14 eV without RPBE)", "signs": "agree"}, "in_rev-vdW-DF2": {"bonded": "Co to 1 Co and 2 Si; C to 1 Co; N to 1 Si; O to 1 Si", "bonds_to_the_slab_Å": {"Co1–Si(s)": [2.28, 2.78], "Co1–Co(s)": [2.4], "C2–Co(s)": [1.87], "N6–Si(s)": [1.8], "O7–Si(s)": [1.74]}, "own_bonds_Å": {"Co1–C2": 1.96, "C2–O3": 1.17, "Co1–C4": 1.77, "C4–O5": 1.15, "Co1–N6": 1.82, "N6–O7": 1.39}, "bader_charge_e": -1.7, "bader_charges_e": {"Co1": 0.46, "C2": 0.76, "O3": -1.07, "C4": 0.9, "O5": -1.09, "N6": -0.78, "O7": -0.88}, "work_function_eV": {"clean": 5.09, "with_it": 5.61}, "d_band_centre_of_the_bonded_atoms_when_clean_eV": -1.17, "largest_move_of_a_slab_atom_Å": 0.2, "poses_and_their_eV_above_it_on_the_structures_mesh": [["Co to 1 Co and 2 Si; C to 1 Co; N to 1 Si; O to 1 Si", 0.0], ["Co to 2 Co and 2 Si; C to 1 Co (×2)", 0.11], ["Co to 2 Co and 2 Si; C to 1 Co; N to 1 Co", 0.12], ["Co to 2 Co and 2 Si; N to 1 Co", 0.14], ["Co to 2 Co and 2 Si; N to 1 Co and 1 Si; O to 1 Si", 0.38]], "structure_Å": "Co1 0.00 0.00 1.61; C2 -1.89 -0.34 2.00; O3 -2.44 -0.45 3.03; C4 1.22 -0.32 2.85; O5 1.96 -0.55 3.70; N6 -0.13 1.81 1.47; O7 1.02 2.59 1.53; Co(s) -1.86 -0.31 0.13; Si(s) 0.15 -1.59 -0.02; Si(s) -1.15 1.95 -0.01; Si(s) 1.58 2.99 -0.07"}, "run_times": ["a search for a fragment's poses with the learned potential PET-MAD (97 atoms): 1,138 s on 16 vCPUs (Intel Xeon).", "relaxations with a learned potential, and not DFT (97 atoms): 14 s on one shared H100.", "rev-vdW-DF2 relaxation of a slab, 7 runs (90 to 97 atoms): 25 to 462 s each on 16 vCPUs (AMD EPYC, Intel Xeon).", "rev-vdW-DF2 single point on a slab, with a search for lower electronic states, 3 runs (90 to 97 atoms): 59 to 470 s each on 16 vCPUs (AMD EPYC, Intel Xeon).", "r²SCAN+rVV10 single point on a slab, with a search for lower electronic states, 2 runs (90 to 97 atoms): 132 to 216 s each on 16 vCPUs (AMD EPYC).", "optB88-vdW single point on a slab, with a search for lower electronic states, 2 runs (90 to 97 atoms): 74 to 154 s each on 16 vCPUs (AMD EPYC, Intel Xeon).", "RPBE single point on a slab, with a search for lower electronic states, 2 runs (90 to 97 atoms): 38 to 51 s each on 16 vCPUs (AMD EPYC, Intel Xeon).", "rev-vdW-DF2 force constants of an adsorbate by finite differences in the DFT code, 2 runs (97 atoms): 1,220 to 1,243 s each on 16 vCPUs (Intel Xeon)."]}